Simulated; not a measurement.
{"formula": "YHfAu6", "space_group": "Pmm2", "property": "orbital make-up of the electronic states", "method": {"name": "r²SCAN, with Löwdin's projections of the states", "program": "our DFT code", "known_error": "In our tests on 61 crystals, our DFT code and VASP agreed within 0.05 eV on a centre and 1 point on a share nine times in ten, but another choice of orbitals often changes a share by 10 to 60% of itself, and typically moves a centre by 0.1 eV, or by 0.3 for an early metal's d and 0.7 for a metal's p."}, "notes": ["Our DFT code projects the states on free atoms' orbitals, made orthogonal by Löwdin's method, and our own script averages over energy, so counts and shares are approximate.", "A shell's centre is the mean energy of the middle 80% of its filled states, over all its element's atoms, and its marks are the means around their 10% and 90% points. Its count includes its share of the bonds, so a formally empty shell has one too.", "Energies are from the Fermi level, and states are counted down to −12 eV, or −17 for Y 4d and Hf 5d. A shell may have gaps between its marks, so its centre is a mean and needn't be a level. Weight in a distant band can pull a mark far out, and the centre too.", "Densities of states are of both spins, and are converged to about 5%, except beside narrow peaks and in dips. Those at the Fermi level are averaged over about 0.1 eV, so beside a steep edge they take in its tail.", "The rest of the states lies in shells that aren't named, such as most elements' outer s, or in no orbital, as between the atoms. Most metals' empty p shells aren't projected on, so their neighbours' counts and shares take in part of that weight.", "The d shell of Y is wide enough to take in part of the neighbours' states, so its weight in the filled states and at the Fermi level can be too high.", "These states are calculated without spin–orbit coupling, which would split Au 5d and Hf 5d."], "values": {"filled_shells": {"Y 4d": {"electrons_per_atom": 2.3, "centre_eV": -3.32, "lower_mark_eV": -6.7, "upper_mark_eV": -0.5}, "Hf 5d": {"electrons_per_atom": 3.1, "centre_eV": -3.11, "lower_mark_eV": -6.7, "upper_mark_eV": -0.4}, "Au 5d": {"electrons_per_atom": 9.6, "centre_eV": -4.88, "lower_mark_eV": -6.5, "upper_mark_eV": -3.2}}, "states_at_the_fermi_level_per_eV_per_atom": 0.33, "mean_states_per_eV_per_atom_in_ranges_from_the_fermi_level": {"−1.5 to 0 eV": 0.37, "−0.3 to 0 eV": 0.34, "0 to 0.3 eV": 0.38, "0 to 1.5 eV": 0.34}, "shares_at_the_fermi_level_percent": {"Hf 5d": 34, "Y 4d": 16, "Au 5d": 13, "the rest": 38}, "states_at_the_fermi_level_per_eV_per_atom_of_its_element": {"Y 4d": 0.42, "Hf 5d": 0.9, "Au 5d": 0.057}}, "structure": {"cell": {"a": 4.894, "b": 6.166, "c": 4.998}, "sites": [["Y", "1a", 0, 0, 0], ["Hf", "1d", 0.5, 0.5, 0.3158], ["Au", "1b", 0, 0.5, 0.0062], ["Au", "1c", 0.5, 0, 0.3346], ["Au", "2g", 0, 0.2664, 0.4971], ["Au", "2h", 0.5, 0.2584, 0.8225]], "relaxed_in": "r²SCAN", "starting_structure": "a calculated one from the Open Quantum Materials Database"}, "ground_state": {"method": "r²SCAN", "program": "our DFT code", "energy_above_hull_meV_per_atom": 1, "magnetic_order": "none"}, "notes_on_the_results": {"notes": ["Within 1.5 eV of the Fermi level the density of states, per eV and atom and averaged over about 0.1 eV, is highest (0.44) at −0.85 eV. Within 1.5 eV of the Fermi level it is lowest (0.28) at +0.60 eV."]}, "run_times": {"this_property": ["Our DFT code, r²SCAN single point with density of states (8 atoms, 294 k-points, 2,002-point k-mesh for the density of states): 45 s on 16 vCPUs (AMD EPYC)."]}}